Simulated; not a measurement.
{"material": "amorphous Sb₁₈Si₇Te₇₀Se₅", "nominal_atomic_percent": {"Sb": 18.0, "Se": 5.0, "Si": 7.0, "Te": 70.0}, "how_its_cells_were_made": "A learned potential (a NEP) cooled 6 melts of about 100 atoms (starting temperature 1200 K) at 0.7 K/ps, under 0.3 GPa, and another, PET-MAD, annealed them. VASP, in r²SCAN+rVV10 without spin, then relaxed each glass's atoms and volume at 0 K. The melts were cooled under a load, which was chosen to bring six trial glasses near their measured densities. So fast a quench leaves more disorder than a real glass has, and the composition may really crystallise or unmix.", "cell": "Number 3 of 6. One cell's values scatter about the glass's.", "atoms_in_the_cell": {"Sb": 18, "Se": 5, "Si": 7, "Te": 70}, "structure": {"method": "A learned potential's quench, last relaxed in r²SCAN+rVV10 by our DFT code.", "cubic_cell_side_angstrom": 15.212, "positions_angstrom": {"Sb": [[13.76, 13.76, 14.19], [2.3, 6.56, 13.81], [7.3, 0.87, 11.87], [10.51, 8.31, 8.59], [5.99, 2.89, 5.57], [5.22, 14.87, 7.87], [14.87, 8.09, 6.69], [3.15, 11.75, 6.28], [1.75, 3.19, 6.65], [12.59, 2.05, 2.6], [11.3, 4.62, 14.32], [4.89, 5.03, 1.45], [3.21, 10.57, 10.21], [10.95, 11.48, 12.19], [14.5, 13.65, 7.22], [11.56, 12.65, 5.13], [14.04, 6.63, 1.17], [11.24, 7.72, 4.2]], "Se": [[5.54, 14.73, 5.17], [14.13, 12.74, 4.81], [11.06, 12.23, 2.57], [7.36, 8.88, 6.11], [8.24, 12.14, 4.99]], "Si": [[0.23, 1.12, 0.61], [3.42, 0.18, 4.68], [7.59, 6.65, 5.47], [9.18, 4.87, 11.36], [8.93, 12.95, 2.93], [7.5, 10.1, 4.17], [1.67, 10.95, 13.55]], "Te": [[13.69, 5.97, 5.04], [3.45, 2.66, 4.02], [10.9, 0.57, 4.67], [11.93, 9.7, 6.13], [8.08, 0.03, 8.5], [11.41, 5.31, 1.88], [7.09, 1.27, 14.74], [5.62, 10.18, 12.3], [1.29, 9.08, 11.88], [1.18, 10.81, 8.1], [2.38, 13.84, 2.94], [8.73, 0.21, 2.89], [2.9, 6.25, 3.0], [10.86, 1.98, 15.16], [12.2, 10.06, 14.76], [14.7, 3.32, 8.76], [7.79, 6.25, 2.98], [2.52, 0.01, 0.58], [12.96, 6.95, 9.1], [8.45, 4.72, 13.8], [6.93, 8.38, 9.75], [7.45, 12.12, 1.03], [8.85, 12.3, 10.33], [7.9, 3.48, 3.61], [7.25, 4.15, 9.84], [8.57, 2.73, 7.85], [9.03, 9.12, 2.47], [0.26, 10.99, 0.35], [4.68, 14.93, 11.19], [14.3, 0.16, 10.12], [5.13, 7.41, 15.2], [0.16, 3.41, 1.6], [12.54, 4.51, 7.09], [5.43, 5.59, 6.24], [11.32, 3.58, 11.09], [14.83, 2.05, 4.46], [4.27, 8.29, 8.88], [12.68, 9.58, 10.21], [0.99, 9.16, 4.24], [13.86, 14.73, 1.82], [13.38, 7.65, 13.78], [5.05, 3.73, 12.91], [4.03, 11.0, 14.46], [2.92, 3.85, 14.85], [11.59, 0.02, 9.42], [9.76, 7.31, 11.29], [10.88, 13.72, 14.14], [1.65, 8.05, 1.11], [3.88, 3.15, 8.65], [5.81, 14.38, 0.79], [3.77, 9.16, 5.19], [0.76, 5.54, 10.1], [5.36, 12.02, 8.06], [1.82, 6.19, 7.2], [9.6, 5.87, 6.78], [1.64, 13.12, 12.22], [2.66, 1.63, 10.6], [7.35, 13.31, 12.42], [5.22, 10.5, 3.11], [13.34, 1.06, 6.66], [6.24, 7.36, 12.43], [11.95, 12.57, 8.57], [10.76, 1.04, 12.45], [15.14, 5.04, 12.87], [13.41, 8.92, 2.76], [2.07, 15.17, 6.82], [4.16, 5.76, 11.18], [14.62, 1.19, 13.45], [9.52, 9.88, 13.96], [14.27, 12.7, 11.14]]}}, "density": {"method": "The volume that VASP's r²SCAN+rVV10 gave after the learned potential's quench.", "known_error": "It was about 4% under the measured density in 32 chalcogenide glasses and films.", "g_per_cm3": 5.53}, "thermal_conductivity": {"method": "Calculated by the harmonic theory of Allen and Feldman, in r²SCAN+rVV10 without spin, by our plane-wave PAW DFT code. That relaxed the cell's atoms again at its volume, to 0.003 eV/Å, and found its force constants by perturbation theory, at 300 eV and Γ. They were interpolated to 4×4×4 wavevectors. The long-ranged forces of the Born charges are left out in this cell, where the filled and empty levels at that k-point, which may be a defect's, lie within 0.5 eV, and the levels there are smeared by 0.05 eV. A mode's diffusivity sums its couplings to the others by the heat flux, and we gave that sum's delta function a Gaussian's standard deviation of 0.27 meV, which is four spacings of the lower half of the modes. The modes have Bose–Einstein statistics, and the structure is frozen at every temperature. Anharmonicity, the long free paths of sound waves, any electrons' heat and a film's interfaces are left out.", "known_error": "It usually reads low, and it failed its check on changes. For about 35 chalcogenide glasses and films at room temperature, it gave a median of about 0.75 of the measured value, and 0.6 to 1.15 for eight in ten. Most bulk selenides read about 0.7, as did Ge₂Sb₂Te₅, the best-measured film, while one laboratory's films and two Te-rich glasses mostly read high. It followed the changes among bulk Ge–Ga–Se glasses, but among like tellurides it did worse than assuming none. Other temperatures are unchecked, and many such glasses soften or crystallise below 600 K.", "at_300_k_w_per_m_k": 0.145, "along_x_y_and_z_at_300_k_w_per_m_k": [0.135, 0.153, 0.148], "by_temperature_w_per_m_k": {"100 K": 0.137, "150 K": 0.142, "200 K": 0.144, "250 K": 0.145, "300 K": 0.145, "400 K": 0.146, "500 K": 0.146, "600 K": 0.146}}, "run_times": ["r²SCAN+rVV10 relaxation, perturbation theory and Allen–Feldman sums in our DFT code (100 atoms): 3,173 s on 16 vCPUs (AMD EPYC)."]}